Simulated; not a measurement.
{"formula": "TaVPd4", "space_group": "Pmmm", "property": "relaxed structure and formation energy", "method": {"name": "r²SCAN", "program": "dft", "known_error": "On magnetic metals in our tests, it missed measured formation enthalpies by 0.08 eV per atom and volumes by 2% on average. Its competing phases and elements may have used any of our builds. Put on one zero, their energies agreed within 0.13 meV per atom in nine of ten, but about one magnetic run in fifty ended in another state."}, "notes": ["A learned potential took the relaxation's first steps, and DFT finished it. No distortion of lower symmetry was looked for, except any that an order of spins or orbitals brings, so the crystal may be unstable against one.", "The values with spin–orbit coupling rest on a further run, with no atom moved and the spins started along c. All the others leave it out.", "The hull is built from a list of measured and predicted phases of these elements, in the same method. Most of those were relaxed by a learned potential and then loosely by DFT, which in a few left the potential's cell as it was.", "In our tests the cohesive energies of 22 transition metals missed by 0.4 eV per atom on average, and a compound carries its elements' errors in proportion.", "The states at the Fermi level are averaged over about 0.1 eV.", "A label such as Pd1 counts that element's sites, in the structure's order.", "The formation energy is relative to bcc Ta, bcc V and fcc Pd (ferromagnetic in r²SCAN, unlike the real metal; the moments lower that metal by about 10 meV per Pd atom).", "Our list of phases has no other structure of this formula, so none was compared.", "r²SCAN can give a metal moments that are too large, or that the real one lacks, and can choose the wrong order."], "values": {"formation_energy_eV_per_atom": -0.378, "energy_above_hull_meV_per_atom": 29, "cohesive_energy_eV_per_atom": 5.22, "band_gap_eV": 0.0, "states_at_fermi_level_per_eV_per_atom": 0.6, "unenhanced_sommerfeld_coefficient_mJ_per_K2_per_mol_of_atoms": 1.4, "density_g_per_cm3": 12.11, "volume_Å3_per_atom": 15.03, "magnetic_order": "antiferromagnetic", "kind_of_order_is_decided_in_this_method": true, "net_moment_μB_per_formula_unit": 0.0, "formation_energy_with_spin_orbit_eV_per_atom": -0.377, "band_gap_with_spin_orbit_eV": 0.0, "states_at_fermi_level_with_spin_orbit_per_eV_per_atom": 0.6, "dimensions_of_bonding": 3, "is_polar": false, "nearest_neighbours_Å": {"Pd–Pd": 2.7, "V–Pd": 2.74, "Ta–Pd": 2.76}, "neighbours": {"Ta": "10 Pd (8 at 2.76 and 2 at 2.82 Å) and 2 Ta at 2.81 Å [cuboctahedron]", "V": "10 Pd (8 at 2.74 and 2 at 2.77 Å) and 2 V at 2.81 Å [cuboctahedron]", "Pd1": "7 Pd (1 at 2.70, 4 at 2.77 and 2 at 2.81 Å), 4 V at 2.74 Å and 1 Ta at 2.82 Å [cuboctahedron]", "Pd2": "4 Ta at 2.76 Å, 1 V at 2.77 Å and 7 Pd (4 at 2.77, 1 at 2.80 and 2 at 2.81 Å) [cuboctahedron]"}, "lowest_mixture_of_other_formulas": [{"formula": "TaPd3", "space_group": "I4/mmm", "share_of_atoms": 0.667, "formation_energy_eV_per_atom": -0.481, "structure_is_from": "the Materials Project"}, {"formula": "V3Pd2", "space_group": "I4/mmm", "share_of_atoms": 0.208, "formation_energy_eV_per_atom": -0.228, "structure_is_from": "OQMD"}, {"formula": "VPd2", "space_group": "Immm", "share_of_atoms": 0.125, "formation_energy_eV_per_atom": -0.314, "structure_is_from": "the Materials Project"}], "energy_above_that_mixture_meV_per_atom": 29}, "structure": {"cell": {"a": 2.813, "b": 3.843, "c": 8.344}, "sites": [["Ta", "1a", 0, 0, 0], ["V", "1h", 0.5, 0.5, 0.5], ["Pd", "2q", 0, 0, 0.3381], ["Pd", "2t", 0.5, 0.5, 0.168]], "relaxed_in": "r²SCAN", "before_relaxation": {"source": "a calculated one from the Open Quantum Materials Database", "space_group": "Pmmm", "cell": {"a": 2.806, "b": 3.819, "c": 8.364}, "sites": [["Ta", "1a", 0, 0, 0], ["V", "1h", 0.5, 0.5, 0.5], ["Pd", "2q", 0, 0, 0.3408], ["Pd", "2t", 0.5, 0.5, 0.1687]]}}, "run_times": {"relaxation_and_ground_state": ["The learned potential PET-OMat, first guess at the structure, which DFT may not use (6 atoms): 14 s on 4 vCPUs (AMD EPYC).", "r²SCAN single point, 12 runs (6 atoms): from 10 s (504 k-points, light settings) to 65 s (990 k-points, spin-polarised) on 4 vCPUs (Intel Xeon), summing to 5.0 min.", "r²SCAN single point, 11 runs (spin-polarised): from 13 s (12 atoms, 280 k-points, light settings) to 49 s (24 atoms, 144 k-points, light settings) on 16 vCPUs (Intel Xeon), summing to 4.5 min.", "r²SCAN relaxation, 6 runs (spin-polarised, 5 steps): from 14 s (6 atoms, 420 k-points) to 43 s (12 atoms, 240 k-points) on 16 vCPUs (Intel Xeon), summing to 2.3 min.", "r²SCAN single point with band energies (12 atoms, 486 k-points, bands at 200 k-points, spin-polarised): 74 s on 16 vCPUs (Intel Xeon).", "r²SCAN single point with density of states (12 atoms, 108 k-points, 864-point k-mesh for the density of states, spin-polarised): 22 s on 16 vCPUs (Intel Xeon).", "r²SCAN+SOC single point with density of states (12 atoms, 108 k-points, 864-point k-mesh for the density of states): 66 s on 16 vCPUs (Intel Xeon).", "Together these used 2.9 vCPU-hours."]}}